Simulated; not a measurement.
{"formula": "Tl2MnCl4", "space_group": "P2_1/m", "property": "magnetic ground state among collinear orders", "method": {"name": "r²SCAN+U+rVV10 (U = 1.7 eV on Mn)", "program": "dft", "known_error": "On oxides and halides with a U in our tests, it told rightly whether a magnet has a net moment or is an antiferromagnet in 158 of 184, missed measured ordered moments by 0.3 μB on average, and gave an order to 10 of 11 that really have none. Its competing phases and elements may have used any of our builds. Put on one zero, their energies agreed within 0.13 meV per atom in nine of ten, but about one magnetic run in fifty ended in another state."}, "notes": ["The moments are spins alone, and a site's is that within a sphere whose radius is about 0.4 of its atom's shortest bond.", "A label such as Cl1 counts that element's sites, in the structure's order.", "The values with spin–orbit coupling rest on a further run, with no atom moved and the spins started along c. All the others leave it out.", "In our tests on five chlorides and bromides, the gap in r²SCAN with a U was up to 1.5 eV too narrow.", "With spin–orbit coupling a gap in r²SCAN+U+rVV10 is usually too narrow, so it needn't be nearer the real one than the gap without."], "caution": "Some of these results are doubtful; see the notes after them.", "values": {"magnetic_order": "antiferromagnetic", "kind_of_order_is_decided_in_this_method": true, "net_moment_μB_per_formula_unit": 0.0, "site_moments_μB": {"Mn": [4.28, -4.28], "Cl1": [0.04, -0.04], "Cl2": [0.03, -0.03], "Cl3": [0.04, -0.04]}, "with_spin_orbit": {"sizes_of_spin_moments_μB": {"Mn": 4.28}}, "without_it_on_the_same_k_points": {"sizes_of_spin_moments_μB": {"Mn": 4.28}}, "list_of_orders": [{"order": "spins opposed in half of the Mn–Mn pairs at 5.70 Å, half at 6.05 Å, half at 6.62 Å and all at 6.72 Å", "energy_meV_per_magnetic_atom": -0.9}, {"order": "spins opposed in half of the Mn–Mn pairs at 5.70 Å, half at 6.05 Å, half at 6.62 Å and none at 6.72 Å", "energy_meV_per_magnetic_atom": -0.8}, {"order": "the ground state's order (spins opposed in all of the Mn–Mn pairs at 5.70 Å, all at 6.05 Å, all at 6.62 Å and none at 6.72 Å)", "energy_meV_per_magnetic_atom": -0.7}, {"order": "spins opposed in all of the Mn–Mn pairs at 5.70 Å, none at 6.05 Å, all at 6.62 Å and none at 6.72 Å", "energy_meV_per_magnetic_atom": -0.7}, {"order": "parallel spins", "energy_meV_per_magnetic_atom": 0}]}, "structure": {"cell": {"a": 6.719, "b": 6.985, "c": 9.163, "beta": 110.58}, "sites": [["Tl", "2e", 0.1851, 0.25, 0.0301], ["Tl", "2e", 0.3015, 0.25, 0.5826], ["Mn", "2e", 0.7915, 0.25, 0.2181], ["Cl", "2e", 0.5578, 0.25, 0.3554], ["Cl", "2e", 0.6163, 0.25, 0.9444], ["Cl", "4f", -0.0292, 0.4904, 0.7132]], "relaxed_in": "r²SCAN+U+rVV10 (U = 1.7 eV on Mn)", "starting_structure": "a calculated one from the Alexandria database"}, "ground_state": {"method": "r²SCAN+U+rVV10", "program": "dft", "energy_above_hull_meV_per_atom": 57}, "notes_on_the_results": {"notes": ["By their coarse meshes of k-points, the list's energies can be several meV off.", "The lowest orders that were compared lie within 1 meV per magnetic atom of each other, so in this method the crystal would order only below about 10 K, if at all, unless other pairs of spins couple more strongly.", "Spins are opposed in all of the Mn–Mn pairs at 5.70 Å and in all at 6.05 Å. The spins form alternating (001) layers, 3.7 to 4.8 Å apart.", "This is the lowest state found from 15 collinear starts. The list's distances and energies, per Mn, are from rougher runs with fewer k-points, on the structure relaxed from parallel spins. With the full k-points, and relaxed only where that promised a gain, this state lies 0.7 meV per Mn below parallel spins. Relaxing this order promised next to no gain, so its structure is the one to which the parallel start relaxed. The order that is lowest in the list has no final run to set against this one, so the pattern of the opposed spins is in doubt. The list leaves out further states, from −0.6 up."]}}